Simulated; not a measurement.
{"series": "Core levels of the products of the adsorption of oxidants on bare monoclinic ZrO₂(-111)", "what_changes": "the oxidant", "about": "These values are gathered from the members' own records, and the series may have further members that aren't given here. A pair of members is compared in the methods that have both. The methods disagree on it if two put it in opposite orders, each by more than any stated margin, and it's otherwise too close to tell if one is within that margin. Signs are counted likewise. A percentage is null where the mean size is within the margin. Agreement between methods doesn't show that they're right.", "quantities": [{"quantity": "O 1s binding energy from the clean face's vacuum level, in eV", "methods_and_checks": ["Plane-wave PAW DFT in VASP 6.6.1, as the difference of total energies with and without a core hole, corrected on a surface for the hole's periodic images. Each functional takes the same structure, which r²SCAN+rVV10 in our DFT code relaxed, mostly from a learned potential's proposal. Each element's binding energies are tied to one measured line, so the functionals' agreement on their size shows little, and it's their changes between members that test them. The runs have a frozen core, and on our test molecules r²SCAN's 2p shifts of Al, Si, P and S were on average 6 to 7% larger than all-electron PySCF's, by up to 0.6 eV, and some metals' were off by as large a share or more. A small shift whose initial- and final-state parts nearly cancel can be off by a larger one. A member with unlike atoms of an element gives the sort that its note names. Unless the quantity names an element, that atom can be of another element from one member to the next, as the one that binds comes first. Outside metals each face has its own zero, its vacuum level, so a change of binding energy between faces includes that of their potentials, and spectra wouldn't show it as it stands. Members can differ in their site and coverage, and their own records have the known errors."], "members": [{"member": "H2O", "note": "1s of O in OH, bonded to H, and to Zr of the surface; its sort is unchecked against measurements", "r²SCAN": 535.87, "HSE06": 535.84, "PBEsol": 535.96}, {"member": "H2O2", "note": "1s of O in HO2, bonded to O, and to 2 Zr of the surface; its own record has a doubt; its sort is unchecked against measurements. Its energy was slow to settle, probably as electrons drifted into a level that the hole pulls down, so every functional's value may include some or all of that transfer.", "r²SCAN": 537.18, "HSE06": 537.32, "PBEsol": 537.28}], "agreement": {"margin": 0.1, "all methods": {"on_each_member's_sign": {"agree": 2, "disagree": 0}, "on_each_pair's_order": {"agree": 1, "disagree": 0}}, "HSE06 against r²SCAN": {"on_each_member's_sign": {"agree": 2, "disagree": 0}, "on_each_pair's_order": {"agree": 1, "disagree": 0}, "mean_difference": 0.055, "mean_absolute_difference_as_percent_of_the_mean_size": 0.0, "mean_absolute_difference_in_changes_between_members_as_percent_of_their_mean_size": 13.0}, "PBEsol against r²SCAN": {"on_each_member's_sign": {"agree": 2, "disagree": 0}, "on_each_pair's_order": {"agree": 1, "disagree": 0}, "mean_difference": 0.095, "mean_absolute_difference_as_percent_of_the_mean_size": 0.0, "mean_absolute_difference_in_changes_between_members_as_percent_of_their_mean_size": 0.8}}}, {"quantity": "shift of the named atom's line from the free molecule's, in eV", "methods_and_checks": ["Plane-wave PAW DFT in VASP 6.6.1, as the difference of total energies with and without a core hole, corrected on a surface for the hole's periodic images. Each functional takes the same structure, which r²SCAN+rVV10 in our DFT code relaxed, mostly from a learned potential's proposal. Each element's binding energies are tied to one measured line, so the functionals' agreement on their size shows little, and it's their changes between members that test them. The runs have a frozen core, and on our test molecules r²SCAN's 2p shifts of Al, Si, P and S were on average 6 to 7% larger than all-electron PySCF's, by up to 0.6 eV, and some metals' were off by as large a share or more. A small shift whose initial- and final-state parts nearly cancel can be off by a larger one. A member with unlike atoms of an element gives the sort that its note names. Unless the quantity names an element, that atom can be of another element from one member to the next, as the one that binds comes first. Outside metals each face has its own zero, its vacuum level, so a change of binding energy between faces includes that of their potentials, and spectra wouldn't show it as it stands. Members can differ in their site and coverage, and their own records have the known errors."], "members": [{"member": "H2O", "note": "1s of O in OH, bonded to H, and to Zr of the surface; counted from free H2O's O bonded to 2 H; its sort is unchecked against measurements", "r²SCAN": -4.03, "HSE06": -4.06, "PBEsol": -3.94}, {"member": "H2O2", "note": "1s of O in HO2, bonded to O, and to 2 Zr of the surface; counted from free H2O2's O bonded to H and O; its own record has a doubt; its sort is unchecked against measurements. Its energy was slow to settle, probably as electrons drifted into a level that the hole pulls down, so every functional's value may include some or all of that transfer.", "r²SCAN": -3.69, "HSE06": -3.57, "PBEsol": -3.69}], "agreement": {"margin": 0.1, "all methods": {"on_each_member's_sign": {"agree": 2, "disagree": 0}, "on_each_pair's_order": {"agree": 1, "disagree": 0}}, "HSE06 against r²SCAN": {"on_each_member's_sign": {"agree": 2, "disagree": 0}, "on_each_pair's_order": {"agree": 1, "disagree": 0}, "mean_difference": 0.045, "mean_absolute_difference_as_percent_of_the_mean_size": 1.9, "mean_absolute_difference_in_changes_between_members_as_percent_of_their_mean_size": 44.1}, "PBEsol against r²SCAN": {"on_each_member's_sign": {"agree": 2, "disagree": 0}, "on_each_pair's_order": {"agree": 1, "disagree": 0}, "mean_difference": 0.045, "mean_absolute_difference_as_percent_of_the_mean_size": 1.2, "mean_absolute_difference_in_changes_between_members_as_percent_of_their_mean_size": 26.5}}}, {"quantity": "shift from the substrate's own line, of a surface atom that the species has changed, in eV", "methods_and_checks": ["Plane-wave PAW DFT in VASP 6.6.1, as the difference of total energies with and without a core hole, corrected on a surface for the hole's periodic images. Each functional takes the same structure, which r²SCAN+rVV10 in our DFT code relaxed, mostly from a learned potential's proposal. Each element's binding energies are tied to one measured line, so the functionals' agreement on their size shows little, and it's their changes between members that test them. The runs have a frozen core, and on our test molecules r²SCAN's 2p shifts of Al, Si, P and S were on average 6 to 7% larger than all-electron PySCF's, by up to 0.6 eV, and some metals' were off by as large a share or more. A small shift whose initial- and final-state parts nearly cancel can be off by a larger one. A member with unlike atoms of an element gives the sort that its note names. Unless the quantity names an element, that atom can be of another element from one member to the next, as the one that binds comes first. Outside metals each face has its own zero, its vacuum level, so a change of binding energy between faces includes that of their potentials, and spectra wouldn't show it as it stands. Members can differ in their site and coverage, and their own records have the known errors."], "members": [{"member": "H2O", "note": "3d5/2 of surface Zr bonded to 6 O, and to O of the species; its sort is unchecked against measurements", "r²SCAN": -0.16, "HSE06": -0.17, "PBEsol": -0.16}, {"member": "H2O2", "note": "3d5/2 of surface Zr bonded to 6 O, and to O of the species; its sort is unchecked against measurements", "r²SCAN": -0.06, "HSE06": -0.05, "PBEsol": -0.06}], "agreement": {"margin": 0.1, "all methods": {"on_each_member's_sign": {"agree": 1, "disagree": 0, "too_close_to_tell": 1}, "on_each_pair's_order": {"agree": 0, "disagree": 0, "too_close_to_tell": 1}}, "HSE06 against r²SCAN": {"on_each_member's_sign": {"agree": 1, "disagree": 0, "too_close_to_tell": 1}, "on_each_pair's_order": {"agree": 0, "disagree": 0, "too_close_to_tell": 1}, "mean_difference": 0.0, "mean_absolute_difference_as_percent_of_the_mean_size": 9.1, "mean_absolute_difference_in_changes_between_members_as_percent_of_their_mean_size": null}, "PBEsol against r²SCAN": {"on_each_member's_sign": {"agree": 1, "disagree": 0, "too_close_to_tell": 1}, "on_each_pair's_order": {"agree": 0, "disagree": 0, "too_close_to_tell": 1}, "mean_difference": 0.0, "mean_absolute_difference_as_percent_of_the_mean_size": 0.0, "mean_absolute_difference_in_changes_between_members_as_percent_of_their_mean_size": null}}}]}